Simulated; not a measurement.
{"formula": "C10H12CoN6O6", "space_group": "C2/c", "property": "refractive index and optical absorption", "method": {"name": "r²SCAN+rVV10 by independent particles, moved to HSE06's gap, without excitons, local fields, phonons or spin–orbit coupling", "program": "dft", "known_error": "We have no test on magnets, and in our tests on 54 other crystals with direct gaps over 1.2 eV, it missed the refractive index measured below the gap by 3% on average."}, "notes": ["The onsets share the error of HSE06's gap. In our tests on 44 magnetic insulators of 3d metals, HSE06 missed the measured gap, mostly an edge of absorption, by 0.7 eV on average, and was usually too wide.", "Coordinates of k are in the reciprocal axes of the conventional cell.", "The remaining notes are on the crystal's structure and ground state.", "Without a U, the gap in r²SCAN+rVV10 of a compound with moments on an open d shell can be several times too narrow.", "r²SCAN+rVV10 can choose the wrong magnetic order, or give one to a crystal that really has none."], "caution": "Some of these results are doubtful; see the notes after them.", "values": {"refractive_index_at_long_wavelengths": 1.79, "electronic_permittivity": 3.19, "refractive_index_at_589_nm": 1.85, "refractive_index_at_589_nm_by_polarisation": {"nearly perpendicular to the bc plane": 1.73, "along b": 1.83, "at 6° from c": 1.99}, "birefringence_at_long_wavelengths": 0.213, "birefringence_at_589_nm": 0.262, "abbe_number": 14, "onset_of_direct_absorption_at_1_per_μm_eV": 3.15, "onset_above_band_gap_eV": 0.04, "onset_of_direct_absorption_at_10_per_μm_eV": 3.16, "direct_absorption_at_589_nm_per_μm": 0, "efficiency_of_an_ideal_solar_cell_0.5_μm_thick_by_direct_absorption_percent": 2.9}, "structure": {"cell": {"a": 7.653, "b": 12.548, "c": 13.447, "beta": 90.64}, "sites": [["Co", "4e", 0, 0.2032, 0.25], ["C", "8f", 0.0139, 0.2377, 0.5722], ["C", "8f", 0.044, 0.2559, 0.4721], ["C", "8f", 0.1403, 0.1168, 0.0681], ["C", "8f", 0.1654, 0.0959, 0.965], ["C", "8f", 0.2273, 0.0564, 0.1502], ["O", "8f", 0.186, 0.082, 0.2381], ["O", "8f", 0.1644, 0.4851, 0.3718], ["O", "8f", 0.1947, 0.3137, 0.2632], ["N", "8f", 0.0344, 0.195, 0.0965], ["N", "8f", 0.0882, 0.1595, 0.8961], ["N", "8f", 0.2359, 0.4842, 0.0673], ["H", "8f", 0.0742, 0.2877, 0.629], ["H", "8f", 0.1281, 0.3188, 0.4461], ["H", "8f", 0.174, 0.3829, 0.2971], ["H", "8f", 0.1688, 0.4743, 0.5151], ["H", "8f", 0.2351, 0.5041, 0.1406], ["H", "8f", 0.2168, 0.1743, 0.7888]], "relaxed_in": "r²SCAN+rVV10", "starting_structure": "a measured one from the Crystallography Open Database"}, "ground_state": {"method": "r²SCAN+rVV10", "program": "dft", "energy_above_hull_meV_per_atom": 140, "magnetic_order": "ferromagnetic", "kind_of_order_is_decided_in_this_method": false}, "notes_on_the_results": {"notes": ["Every transition is moved up by 1.59 eV, which makes the least direct gap 3.15 eV, as in HSE06. The band gap in HSE06 is 3.11 eV, and without a phonon or the flip of a spin nothing is absorbed between the two.", "The transition across r²SCAN+rVV10's least direct gap, at a point near k = (0.29, 0.72, 0.42), is weak: its Kane energy 2|p|²/m is 0.13 eV, as a mean over polarisations. That is summed over the 3 transitions within about 0.03 eV of the lowest. The first transition at that point whose mean Kane energy is 1 eV or more lies 2.56 eV higher. But absorption is strong just above that gap, so the transition across the least direct gap doesn't describe the edge.", "Some polarisation reaches 1 per μm at 3.15 eV, and each has done so by 3.34 eV. But they don't all reach it at once until 3.73 eV.", "Up to 10 eV, the mean ε₂, smoothed by 0.1 eV, has 6 peaks, of which the lowest in energy and the most prominent are 2.1 at 4.1 eV, 3.6 at 6.0 eV, 2.1 at 7.0 eV and 2.1 at 8.2 eV.", "Sunlight (AM1.5G) offers 1.3 mA/cm² above the band gap of 3.11 eV, of which a film 500 nm thick on a mirror, with no reflection at its front, absorbs 1.1. With only the radiative loss of a perfect absorber with that gap, a film's efficiency would be 2.9%. That is as uncertain as the absorption near the edge.", "The shift exceeds the gap that it corrects, so the strength of the absorption near the edge is uncertain. Where that absorption is strong, the index is uncertain too, even at long wavelengths. In a magnet one shift for all transitions is crude, and those within an ion's own shell, which colour many such crystals, are missing.", "The remaining notes are on the crystal's structure and ground state.", "Its volume ends 6% smaller than in the measured structure from which it began. The calculation leaves out thermal and zero-point expansion.", "The magnetic order is undecided, since the lowest states are too close to rank with confidence. The spins lie 7.3 Å or more apart and hardly couple, so they would be paramagnetic at all but the lowest temperatures."]}, "run_times": {"this_property": ["HSE06 single point with band energies (70 atoms, 16 k-points, bands at 5 k-points, spin-polarised): 1.9 min on 32 vCPUs (Intel Xeon).", "r²SCAN+rVV10 single point with independent-particle optics (70 atoms, 60 k-points, 30-point k-mesh for the optics, 310 bands, k·p interpolation between the k-points, spin-polarised): 3.0 min on 16 vCPUs (Intel Xeon).", "r²SCAN+rVV10 single point with independent-particle optics (70 atoms, 60 k-points, 1 k-point for the optics, 99 empty bands, spin-polarised): 4.3 min on 16 vCPUs (Intel Xeon).", "Together these used 2.9 vCPU-hours."]}}